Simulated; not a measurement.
{"formula": "In4As3P", "space_group": "P-43m", "property": "point defect", "of": {"defect": "C on P's site"}, "method": {"name": "r²SCAN+rVV10 supercell at one k-point, searched from several starting structures in PBEsol, corrected for its size, and set against HSE06's band edges, with the energies of the states that are stable or nearly so from a larger supercell of 96 atoms", "program": "VASP 6.6.1, with our DFT code for the band edges and the permittivity, and pydefect 0.10.1 for the correction", "known_error": "Twenty-four acceptors' levels were 0.26 eV from measured ones on average, and mostly too deep; formation energies were 0.5 eV off for Schottky and Frenkel pairs, nearly all in halides, and a like calculation of neutral oxygen vacancies was 0.8 eV off; those tests had no larger supercell, with which 21 acceptors' error fell from 0.22 to 0.16 eV."}, "notes": ["Charges from +1 to −1 were calculated, in a supercell of 48 atoms whose images lie 10.4 Å apart. There, at one mean-value k-point, away from Γ, VASP relaxed eleven defect structures with PBEsol, and then, with r²SCAN+rVV10, the best at each charge that the defect held. A relaxation stops, often at its first step in the second functional, once it is predicted to gain under 4 meV more in the first or 8 meV in the second, and that gain is counted. One that runs out of steps may have up to 50 meV left. The size correction (after Kumagai and Oba) uses a static permittivity of 13.9, from our DFT code's perturbation theory with r²SCAN. That functional gives this crystal a direct gap of only 0.37 eV, so the permittivity is a rough one, from a coarse k-mesh that avoids the points of high symmetry.", "Only the nearest neighbours are listed, so longer bonds may be left out."], "caution": "Some of these results are doubtful; see the notes after them.", "structure": {"cell": {"a": 6.032}, "sites": [["In", "4e", 0.246, 0.246, 0.246], ["As", "3c", 0, 0.5, 0.5], ["P", "1a", 0, 0, 0]], "relaxed_in": "r²SCAN+rVV10", "starting_structure": "an ordered model of a disordered alloy, made by putting other elements into a structure from the Materials Project or the Crystallography Open Database and relaxing it with the learned potential PET-OMat"}, "values": {"host_band_gap_eV": 0.65, "stable_charges": [0, -1], "transition_levels": [{"charges": "0/-1", "above_valence_band_eV": 0.03, "below_conduction_band_eV": 0.62, "kind": "shallow acceptor"}], "formation_energy_with_fermi_level_at_valence_band_top_eV": {"0": 2.89, "-1": 2.92}, "formation_energy_with_fermi_level_in_mid_gap_eV": 2.59, "growth_for_these_energies": {"favours_the_defect": "most", "chemical_potentials_from_elements_at_0_K_eV": {"C": 0.0, "P": -0.7}, "in_equilibrium_with": ["elemental C", "elemental In", "solid InP from the Materials Project"]}}, "ground_state": {"method": "r²SCAN+rVV10", "program": "our DFT code", "energy_above_hull_meV_per_atom": 3, "magnetic_order": "none"}, "notes_on_the_results": {"notes": ["Aligned by the mean electrostatic potential, HSE06's valence-band top lies 0.16 eV below r²SCAN+rVV10's, and its conduction-band bottom 0.14 eV above r²SCAN+rVV10's, whose gap is 0.35 eV with the supercell's settings. Unless it is said below, a deep level stays put while those edges move, so its depth changes by that edge's shift.", "With r²SCAN+rVV10, VASP also relaxed the states that are stable or nearly so in a larger supercell, of 96 atoms whose images lie 14.8 Å apart, and corrected them likewise. That changed their energies by −0.01 eV at −1. The results include those changes, while the structures and any other state's energy are the first cell's. Counting from the valence-band top, the first cell alone gave (0/−1) shallow, about 0.028 eV from the valence-band top by a hydrogen-like model.", "The level (0/−1) is shallow: no deeper state of its hole was found by a search that began in PBEsol, and a hydrogen-like model with a calculated band mass of 0.4 free-electron masses binds it by roughly 0.028 eV.", "At a charge of −1, it has 4 In at 2.24 Å, where P had 4 In at 2.57 Å.", "These energies put the crystal 3 meV per atom above its competing phases of other formulas, which is within the functional's error, so it is taken as level with them, which narrows the chemical potentials' range or fixes them.", "At a charge of +1 at least one starting structure didn't settle, or rearranged the whole cell, and is left out.", "These further numbers aren't settled. A state at a charge of 0 isn't counted, since some of the charge is in a band. If it is counted, then by r²SCAN+rVV10's own states, at +1, 0 and −1, (0/−1) lies 0.38 eV inside the valence band. A carrier in a wide orbital is counted from its band edge there, and moves with it from r²SCAN to HSE06. The energy of so spread a hole depends on the cell. At its one k-point, the perfect crystal's highest filled level lies 0.58 eV below the valence-band top.", "With the Fermi level at the valence-band top, the formation energy is 4.75 eV at a charge of +1. By these runs that charge is never stable, and in a larger cell the defect may not keep it.", "Another form of this crystal is 1 meV per atom lower, so this one may be unstable to a distortion that this supercell can't hold.", "The remaining notes are on the crystal's structure and ground state.", "In r²SCAN+rVV10, a gap as narrow as this crystal's is often half the real one, or less."]}, "run_times": {"this_property": ["Our DFT code, r²SCAN single point, 2 runs (8 atoms): 6 s (54 k-points) and 9 s (256 k-points) on 4 vCPUs (AMD EPYC).", "Our DFT code, r²SCAN single point with band energies, 4 runs (8 atoms, 5×5×5 k-mesh): from 6 s (bands at 2 k-points) to 11 s (bands at 4 k-points) on 4 vCPUs (AMD EPYC), summing to 37 s.", "Our DFT code, HSE06 single point with band energies (8 atoms, 5×5×5 k-mesh, bands at 2 k-points): 53 s on 16 vCPUs (AMD EPYC).", "Our DFT code, r²SCAN DFPT permittivity and Born charges with their ground state (8 atoms, 54 k-points): 2.2 min on 4 vCPUs (AMD EPYC).", "Our DFT code, r²SCAN DFPT Γ-point phonons with their ground state (8 atoms, 54 k-points): 11 min on 4 vCPUs (AMD EPYC).", "pydefect, finite-size charge corrections, 11 runs: 1 to 3 s each on 4 vCPUs, summing to 22 s.", "Its runs, timed or not, include those on the perfect crystal, and any on an element, but not those behind its hull of competing phases."]}}